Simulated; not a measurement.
{"property": "binding of a point defect to a dislocation", "host": "GaP", "host_structure": "zinc-blende", "dislocation": "Lomer edge dislocation", "burgers_vector": "1/2⟨110⟩, 3.86 Å long", "line": "⟨110⟩", "glide_plane": "{001}", "core": "P core", "form": "5/7 ring (rings as seen along the line)", "defect": "Te in place of P", "series": ["Substitutes for P, and its vacancy, at the Lomer edge dislocation (P core) in GaP, by defect", "Te in place of P at the dislocations of GaP, by dislocation"], "definition": "The defect's energy in the perfect crystal less that at its best place found at the core, each over the same cell without it, so that a positive value means attraction. The defect is defined by the atoms added and removed, and may take any shape. The main value has the Fermi level at the middle of each method's own gap, and on each side the charge that HSE06 makes stable there, among those found. The cores' own bands keep their filling.", "cell": "A periodic cell of 560 atoms, 15.4 Å long along the line, has two straight dislocations of opposite sign. Each lies 19 Å from the nearest other, and the cell was strained to cancel its mean stress, except along the line. The two cores are chemically unlike, and can carry opposite charges, which shifts each one's electrostatic potential. One dislocation takes the defect.", "method": "Plane-wave PAW DFT in our DFT code, at 0 K, with no vibrations or spin–orbit coupling. Every run has a cutoff of 330 eV (the middle of its fade, and below the program's default for many elements) and Gaussian smearing of 0.01 eV. r²SCAN relaxed the structures, at its own lattice. The values in HSE06 and a dielectric-dependent r²SCAN hybrid (10.7% exact exchange, which is 1/ε∞ in r²SCAN) are single points on those. Each supercell's energy follows our DFT code's search for lower electronic states, magnetic ones included. The reference is a perfect supercell of 576 atoms with the same length along the line. Forces are under 0.02 eV/Å, at the k-point (¼, ¼, ¼). Charged cells have Kumagai and Oba's correction, with r²SCAN's static permittivity (a mean of 11.4), and the two cells are aligned by the potential at the atoms farthest from the cores. A charge counts only where our own test finds its carriers bound to the defect, and not spread through the cell or along a core. A carrier that only a hybrid's own relaxation would trap is missed.", "search": "At the core the learned potential PET-MAD made 57 relaxations, from unlike sites and from random leaps. At each charge of the main search another learned potential relaxed 37 starts. DFT relaxed 17 structures: the lowest of those and some sites picked for their strain or bonding, and at other charges its own lowest and some with a bond opened. The perfect crystal was searched likewise, with 5 in DFT.", "known_errors": "This kind of calculation missed its small check against measurements. In Si, r²SCAN binds neutral O 44% and neutral B 90% more strongly than measured, and neutral Au 53% more weakly, though measurements average over sites. A weaker check of sites, mostly against images of nitride alloys, passed with 9 of 10: in eight cases in GaN, AlN and diamond (four from one experiment) r²SCAN puts the solute on the observed side of the core, as its size alone would, and in GaN it picks the dislocation that gathers more Al, but not the one that gathers more Mg. Binding energies in other hosts, and the charge levels, are unchecked. In 15 repeats, a cell with 1.8 times the atoms changed r²SCAN's binding by 0.025 eV (3%) on average, and by up to 0.08 eV (20%) for a charged dopant in GaAs. In 5, a longer line changed it by 0.016 eV (1%) on average. In 29 random cases, two searches from different seeds, one twice as wide and neither with exchanges of atoms, gave main values within 0.05 eV in 25. For a vacancy and an interstitial in SiC they differed by 0.6 and 0.7 eV (19 and 66%). In 6 cases the energy at some charge differed by over 0.1 eV, so the other charges and the levels are less sure. On 67 bindings in 14 semiconductors, r²SCAN in VASP differed by 0.024 eV (2%) on average, and at most by 0.18 eV (43%), for Cu in InP. That leaves out five in which VASP ended in another spin state, and those in which it gave no value. In 58 tests of r²SCAN, PBEsol and RPBE on small cells, these settings gave forces within 0.5% of those at 600 eV with the default cores.", "doubts": ["A charged defect's binding here includes the electrostatic potential of a charged line, which depends on the distance to the other core, and in a real crystal on its screening.", "Some of these results are doubtful; see the notes after them."], "charge": {"at_the_core": 1, "in_the_perfect_crystal": 1}, "by_charge": {"+1": {"r²SCAN at the core": "4 Ga at 2.60–2.79 Å, 0.0 μB", "r²SCAN in the perfect crystal": "4 Ga at 2.64–2.65 Å, 0.0 μB"}, "0": {"r²SCAN at the core": "4 Ga at 2.68–2.83 Å, 1.0 μB", "r²SCAN in the perfect crystal": "leaves electrons in a band"}, "−1": {"r²SCAN at the core": "3 Ga at 2.65–2.70 Å, 0.0 μB", "r²SCAN in the perfect crystal": "3 Ga at 2.61 Å, 0.0 μB, and metastable, as freeing carriers to a band gains 0.31 eV"}, "−2": {"r²SCAN at the core": "3 Ga at 2.68–2.73 Å, 1.0 μB, but not stable while the clean core is neutral, so the core itself may hold these carriers", "r²SCAN in the perfect crystal": "not calculated"}, "−3": {"r²SCAN at the core": "2 Ga at 2.61 Å, 0.0 μB, but not stable while the clean core is neutral, so the core itself may hold these carriers", "r²SCAN in the perfect crystal": "not calculated"}}, "charge_levels": {"about": "Transitions between the charges that count, in eV above the perfect crystal's valence edge, so with no shallow, hydrogen-like ones. HSE06 has only the charges that r²SCAN makes stable in or near its gap, at the core or in the crystal. The core's are given only within the window in which the clean core stays neutral, as judged by the clean array's bands and by opening a bond to trap two carriers.", "r²SCAN": {"crystal's_gap": 1.85, "in_the_perfect_crystal": "none found", "window": [0.34, 1.14], "at_the_core": {"+1/−1": 1.01}, "binding_eV_with_the_Fermi_level_at_the_window's_ends": [0.43]}, "HSE06": {"crystal's_gap": 2.23, "in_the_perfect_crystal": "none found", "window": [0.37, 1.59], "at_the_core": {"+1/−1": 1.34}, "binding_eV_with_the_Fermi_level_at_the_window's_ends": [0.68]}}, "by_place": {"about": "r²SCAN's binding at each unlike place that it relaxed, with the charge +1 there and in the perfect crystal. ", "columns": ["x from the core's middle (Å)", "y", "the clean site's volume (% over the crystal's)", "nearest atoms", "binding (eV)"], "rows": [[8.5, 0.4, 1.9, "4 Ga at 2.60–2.79 Å"], [0.0, -4.9, 8.7, "4 Ga at 2.68–2.77 Å", 0.15], [2.1, -2.2, 11.5, "4 Ga at 2.67–2.89 Å", 0.13], [-9.6, -7.8, -0.1, "4 Ga at 2.62–2.66 Å", 0.01, "between the dislocations"], [-1.1, 0.9, 0.9, "1 P + 3 Ga at 2.53–2.67 Å", -0.7], [0.0, 3.9, -10.9, "4 Ga at 2.54–2.58 Å", -0.99]]}, "structures_in_r²SCAN": {"about": "Of the main states. Atoms are given in Å from the guest, with z along the line, and at the core y normal to {001}. The crystal's nearest neighbours are 2.36 Å apart. A Löwdin charge depends on its basis, and suits only a comparison of the two places.", "clean_core": {"period_ang": 3.86, "in_7.71_ang_of_line": {"rings_of_3_4_5_or_7_atoms": {"5": 4, "7": 4}, "atoms_without_their_four_usual_neighbours": {"P bonded to 3 Ga and 1 P": 4}}, "shortest_and_longest_bonds_ang": {"Ga–P": [2.26, 2.55], "P–P": [2.24, 2.24]}, "least_and_greatest_bond_angle_deg": [94, 128]}, "at_the_core": {"ang_from_the_core's_middle": 8.5, "side": "level with its middle", "clean_site's_Voronoi_volume_percent_over_the_crystal's": 1.9, "clean_site's_neighbours": {"Ga": 4}, "electron's_potential_energy_at_the_clean_site_over_the_far_atoms'_eV": -0.06, "nearest_atoms": "4 Ga at 2.60–2.79 Å", "ang_off_its_site": 0.07, "host_atoms_that_moved_over_0.3_bonds": 0, "Lowdin_charge_e": 0.27, "moment_added_to_the_cell_muB": 0.0, "charge_correction_eV": 0.06, "atoms": ["Te 0.00 0.00 0.00", "Ga 2.09 -1.55 0.00", "Ga 0.51 1.51 -2.15", "Ga 0.51 1.51 2.15", "Ga -2.30 -1.59 0.00", "P -1.37 2.81 1.95", "P -1.37 2.81 -1.95", "P 1.57 -2.80 -1.94", "P 1.57 -2.80 1.95", "P -3.89 0.08 0.00", "P 0.09 0.00 -3.90", "P 0.09 -0.01 3.90", "P 3.99 -0.04 0.00", "Ga -3.34 1.40 -1.94", "Ga -3.34 1.40 1.94", "P -2.35 -2.81 -1.98", "P -2.35 -2.81 1.98", "P 2.53 2.77 -1.95", "P 2.53 2.77 1.95"]}, "in_the_perfect_crystal": {"nearest_atoms": "4 Ga at 2.64–2.65 Å", "ang_off_its_site": 0.0, "host_atoms_that_moved_over_0.3_bonds": 0, "Lowdin_charge_e": 0.32, "moment_added_to_the_cell_muB": 0.0, "charge_correction_eV": 0.07, "atoms": ["Te 0.00 0.00 0.00", "Ga -1.25 0.88 2.15", "Ga -1.25 0.88 -2.15", "Ga 2.49 0.88 0.00", "Ga 0.00 -2.65 0.00", "P 0.01 -0.01 3.90", "P 0.01 -0.01 -3.90", "P 3.39 -0.01 1.96", "P 3.39 0.00 -1.96", "P 1.13 -3.19 1.96", "P 1.13 -3.19 -1.96", "P 2.25 3.20 0.00", "P -2.27 -3.19 0.00", "P -3.39 0.00 -1.95", "P -3.40 0.00 1.95", "P -1.13 3.20 1.95", "P -1.13 3.20 -1.95"]}}, "notes_on_the_results": {"doubts": ["So whatever happens over about 5 Å from a core may owe more to the cell than to a lone dislocation."]}, "run_times": ["r²SCAN relaxation of the host alone in the dipole's cell, with a search for lower electronic states, in our DFT code (560 atoms): 37 s on one H200.", "a search of a defect's sites and shapes, with the learned potential PET-MAD, 2 runs (560 to 576 atoms): 137 to 150 s each on 16 vCPUs (Intel Xeon).", "r²SCAN relaxation of the defect in the dipole's cell, with a search for lower electronic states, in our DFT code, 17 runs (560 atoms): 43 to 118 s each on one H100.", "relaxations with a learned potential, and not DFT, 9 runs (560 to 576 atoms): 3 to 10 s each on one shared H100.", "r²SCAN relaxation of the host after the guest has left, in the dipole's cell, with a search for lower electronic states, in our DFT code, 6 runs (560 atoms): 40 to 61 s each on one H100.", "HSE06 single point of the defect in the dipole's cell, with a search for lower electronic states, in our DFT code, 4 runs (560 atoms): 97 to 102 s each on one H100.", "HSE06 single point of the host alone in the dipole's cell, with a search for lower electronic states, in our DFT code (560 atoms): 84 s on one H200.", "r²SCAN relaxation of carriers that the clean core traps, in the dipole's cell, with a search for lower electronic states, in our DFT code, 2 runs (560 atoms): 68 to 69 s each on one H200.", "dielectric-dependent r²SCAN hybrid single point of the defect in the dipole's cell, with a search for lower electronic states, in our DFT code (560 atoms): 119 s on one H100.", "dielectric-dependent r²SCAN hybrid single point of the host alone in the dipole's cell, with a search for lower electronic states, in our DFT code (560 atoms): 104 s on one H200.", "r²SCAN relaxation of the host alone in the perfect supercell, with a search for lower electronic states, in our DFT code (576 atoms): 35 s on one H200.", "r²SCAN relaxation of the defect in the perfect supercell, with a search for lower electronic states, in our DFT code, 5 runs (576 atoms): 46 to 121 s each on one H100.", "HSE06 single point of the defect in the perfect supercell, with a search for lower electronic states, in our DFT code, 2 runs (576 atoms): 105 to 114 s each on one H100.", "HSE06 single point of the host alone in the perfect supercell, with a search for lower electronic states, in our DFT code (576 atoms): 79 s on one H200.", "dielectric-dependent r²SCAN hybrid single point of the defect in the perfect supercell, with a search for lower electronic states, in our DFT code (576 atoms): 134 s on one H100.", "dielectric-dependent r²SCAN hybrid single point of the host alone in the perfect supercell, with a search for lower electronic states, in our DFT code (576 atoms): 112 s on one H200."]}